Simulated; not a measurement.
{"formula": "Pa2U2Se7", "space_group": "Imm2", "property": "altermagnetism and spin splitting", "method": {"name": "r²SCAN", "program": "dft", "known_error": "Its classing of a given order agreed with a second analysis for all 137 antiferromagnets in our tests, so it is as sure as the calculated order and structure."}, "notes": ["These values belong to the calculated collinear order, which may well not be the real one, and another order would have others.", "The values leave out spin–orbit coupling.", "The remaining notes are on the crystal's structure and ground state.", "Few compounds of Pa have been made, so a missing competing phase is likelier than usual.", "A partly filled 5f shell has several states in r²SCAN, and a calculation can end in one that is up to 0.1 eV per atom above the lowest, with another gap and another ranking of the magnetic orders.", "The moments on protactinium and uranium are the spins alone, without the orbital moment, which opposes the spin and is usually as large or larger. The real moments on protactinium and uranium, and their order, may be quite different, or they may vanish.", "r²SCAN puts the filled 5f levels of protactinium and uranium too high and the empty ones too low, which can close a gap.", "r²SCAN can give a metal moments that are too large, or that the real one lacks, and can choose the wrong order."], "values": {"is_altermagnet": false, "largest_spin_moment_within_a_sphere_μB": 2.55}, "structure": {"cell": {"a": 4.051, "b": 15.06, "c": 9.113}, "sites": [["Pa", "4d", 0, 0.243, 0], ["U", "2a", 0, 0, 0.2354], ["U", "2b", 0, 0.5, 0.191], ["Se", "2a", 0, 0, 0.9207], ["Se", "4d", 0, 0.1115, 0.514], ["Se", "4d", 0, 0.3166, 0.2998], ["Se", "4d", 0, 0.3575, 0.6859]], "relaxed_in": "r²SCAN", "starting_structure": "a calculated one from the Open Quantum Materials Database"}, "ground_state": {"method": "r²SCAN", "program": "dft", "energy_above_hull_meV_per_atom": 14, "magnetic_order": "antiferromagnetic"}, "notes_on_the_results": {"notes": ["In the calculated order, spins are parallel out to 4.05 Å, and opposed in half of the Pa–U2 pairs at 4.24 Å and in all of the U1–U2 pairs at 4.62 Å. An element's sites are numbered as they come in the structure. The real crystal's pattern can be another.", "It isn't an altermagnet, since a translation takes one spin's atoms to the other's, which makes the two spins' bands the same at every k-point. None of the orders that were searched is one.", "The remaining notes are on the crystal's structure and ground state.", "Spin–orbit coupling takes the ground state's density of states at the Fermi level from 0.23 to 0.30 per eV per atom."]}}